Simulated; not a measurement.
{"formula": "Ca(PF6)F", "space_group": "P-1", "property": "lattice thermal conductivity", "of": {"temperature_K": 600}, "method": {"name": "the phonons' Boltzmann equation with three-phonon, four-phonon and isotope scattering, and wave-like tunnelling between branches, on forces from r²SCAN", "program": "The DFT code, phono3py 4.13 and FourPhonon 1.3, with our own scripts for the force constants", "known_error": "In our tests near 300 K, some in PBEsol, crystals that were too anharmonic for this method or had imaginary modes came out at 0.3 to 4 times the measured value."}, "notes": ["The crystal is taken as perfectly ordered, and any mixing of its elements on one kind of site, as in a solid solution, would usually lower the conductivity, and greatly if their masses differ widely.", "An element's sites are numbered in the order in which the structure lists them.", "Wavevectors q are in the reciprocal axes of the conventional cell.", "The remaining notes are on the crystal's structure and ground state.", "The gap of a halide in r²SCAN is typically 25 to 35% too narrow, by our tests."], "caution": "Some of these results are doubtful; see the notes after them.", "structure": {"cell": {"a": 4.449, "b": 7.227, "c": 6.987, "alpha": 75.19, "beta": 85.89, "gamma": 77.79}, "sites": [["Ca", "2i", 0.2188, 0.161, 0.3294], ["P", "2i", 0.3238, 0.3138, 0.8095], ["F", "2i", 0.0755, 0.1964, 0.9332], ["F", "2i", 0.0863, 0.5197, 0.8053], ["F", "2i", 0.1819, 0.3076, 0.6035], ["F", "2i", 0.267, 0.9003, 0.5957], ["F", "2i", 0.4296, 0.5692, 0.3066], ["F", "2i", 0.4404, 0.8918, 0.1903], ["F", "2i", 0.458, 0.3138, 0.0201]], "relaxed_in": "r²SCAN", "starting_structure": "a guess, made by putting other elements into another crystal's structure, and relaxing or resizing it with learned potentials"}, "values": {"conductivity_W_per_m_K": null}, "ground_state": {"method": "r²SCAN", "program": "dft", "energy_above_hull_meV_per_atom": 0, "magnetic_order": "none"}, "notes_on_the_results": {"notes": ["The conductivity isn't settled, since the calculation gives its phonons a mean width of 11.8% of their frequencies, which is too wide for the method, whose limit is 8%. That width may be the method's error, since the crystal has stiff bonds, with phonons up to 959 cm⁻¹, and where such bonds swing, as in a molecular ion, this method can overstate four-phonon scattering. Without four-phonon scattering, whose calculated rates are unsure once they are so high, the mean width would be 3.8%. The fitted force constants give no imaginary phonon.", "The solution itself came to 1.02 W/(m K), as a mean over directions. That and the figures below may be far off, and count as no values. In our tests, crystals that were too anharmonic mostly came out at 0.4 to 0.9 times their measured conductivities, but CuI at 4 times. The force constants were fitted to the forces in 142 randomly displaced supercells, with Born charges found by perturbation theory with r²SCAN.", "By direction, the solution came to 1.27 W/(m K) along a, 0.90 along b and 0.87 along c, and its principal values are 0.86, 0.91 and 1.30. The lowest lies 11° from c.", "The heat capacity is 3.20 MJ/(m³ K). In displacements as large as classical thermal motion's, the cubic forces are 18% of the harmonic ones. The strongest bonds set that figure, which says little of a loosely held atom. Over all the modes, most of which carry little heat, the phonons' widths are on average 11.8% of their frequencies, and would be 3.8% without four-phonon scattering. Four-phonon collisions make 40% of the scattering of those that carry the heat.", "Half of the heat is carried by phonons below 58 cm⁻¹, and nine tenths below 571, in a spectrum that reaches 959 and whose widest gap runs from 597 to 741. Half is carried by free paths of over 1.6 nm, in modes that hold 1.2% of the heat capacity. Half is carried by phonons that are faster than 2.6 km/s, and half by those that live longer than 0.71 ps. These medians follow whichever modes still carry the heat, so more scattering can raise them.", "By frequency, in steps of 100 cm⁻¹ from zero, the shares of the heat are 61, 12, 10, 4, 0, 2, 0, 1 and 7%, with 2% above 900. By branch, counted from the lowest at each wavevector, the first 6 carry 22, 20, 13, 3, 2 and 2%, and the other 48 together 38%.", "These are the 8 modes with the largest shares of the heat on this mesh of 441 wavevectors, each with its number of equivalent wavevectors, its frequency, speed and lifetime, and their joint share: branch 1 at q = (1/9, 0, 0), ×2, 19 cm⁻¹, 3.1 km/s, 7.9 ps, 2.9%; branch 1 at q = (1/9, 1/7, 0), ×2, 18 cm⁻¹, 3.5 km/s, 5.9 ps, 2.4%; branch 2 at q = (1/9, 0, 0), ×2, 23 cm⁻¹, 3.3 km/s, 4.8 ps, 2.0%; branch 2 at q = (0, 0, 1/7), ×2, 22 cm⁻¹, 3.2 km/s, 6.2 ps, 1.9%; branch 3 at q = (0, 1/7, 0), ×2, 37 cm⁻¹, 5.4 km/s, 2.1 ps, 1.7%; branch 3 at q = (1/9, 0, 0), ×2, 47 cm⁻¹, 5.0 km/s, 1.6 ps, 1.5%; branch 2 at q = (0, 1/7, 0), ×2, 21 cm⁻¹, 3.1 km/s, 5.5 ps, 1.5%; branch 3 at q = (1/9, 1/7, 0), ×2, 45 cm⁻¹, 4.5 km/s, 2.1 ps, 1.4%. The modes nearest Γ also stand for the longer waves that the mesh misses, so their shares, and those of the lowest frequencies, depend on the mesh. The four-phonon rates are sampled at random, so the lifetime and share of a mode that is scattered mostly that way can be far off.", "It would be 55% higher without four-phonon scattering, the same with one isotope of each element, and the same by relaxation times, which treat every collision as resisting the flow. Tunnelling between modes gives 52% of it, or 0.53 W/(m K), which is left out of the shares of the heat above. Our own correction for the longest sound waves, which phono3py's mesh samples poorly, gives 6% of the conductivity. In grains of 100 nm, whose walls scatter every phonon, it is 1.00 W/(m K), or 98% as much. That includes 0.53 W/(m K) of tunnelling, which was calculated again with the walls' scattering added to the modes' widths. Of the heat in those grains, tunnelling aside, half is carried below 65 cm⁻¹ and nine tenths below 770, and the lowest three branches carry 52%. With tunnelling, the conductivity within such a grain is 1.24 W/(m K) along a, 0.87 along b and 0.84 along c. Tunnelling isn't calculated again for the mean values without four-phonon scattering and with one isotope of each element, but is held at 0.53 W/(m K).", "By the fitted force constants, the lowest optical mode at Γ is 70 cm⁻¹, moving the atoms mostly along a, with 79% of its kinetic energy on F (18% on F3 and 17% on F5) and 20% on P; and the lowest mode of the waves that double the cell, at q = (0, 1/2, 1/2), is 31 cm⁻¹, with 57% of its kinetic energy on F (15% on F4), 32% on Ca and 10% on P. Under 40 cm⁻¹ the fit can be off by tens of cm⁻¹, and can hide a weak instability. A mode can be low because its atoms are heavy, so these shares needn't show which atom is held most loosely.", "At 600 K its phonons are strongly damped. Heat then also shifts their frequencies, which is left out, and can change the value by a third or more. The widths and the four-phonon share may be too high, and the conductivity too low, since the crystal has stiff bonds, with phonons up to 959 cm⁻¹, and where such bonds swing, as in a molecular ion, this method can overstate four-phonon scattering.", "A separate calculation of its harmonic spectrum, by frozen waves, found no imaginary mode at its own wavevectors."]}, "run_times": {"this_property": ["Drawing of randomly displaced supercells: 3 s on 4 vCPUs (AMD EPYC).", "r²SCAN single point, 100 runs: from 6 s (90 atoms, 4 k-points) to 22 s (90 atoms, 2×2×2 k-mesh) on 16 vCPUs (AMD EPYC), summing to 19 min.", "r²SCAN single point, 46 runs: from 9 s (54 atoms, 6 k-points) to 26 s (72 atoms, 4 k-points) on 4 vCPUs (AMD EPYC), summing to 12 min.", "r²SCAN DFPT permittivity and Born charges with their ground state (18 atoms, 45 k-points, further k-points of its own for the field's response): 13 s on 16 vCPUs (AMD EPYC).", "phono3py and FourPhonon, phonon Boltzmann transport with three-phonon scattering and randomly sampled four-phonon processes, after a fit of force constants to given forces (18 atoms, 441 three-phonon q-points): 13 min on 16 vCPUs (Intel Xeon).", "Together these used 9.3 vCPU-hours."]}}